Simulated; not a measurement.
{"formula": "Zr2Co3Ni", "space_group": "R-3m", "property": "relaxed structure and formation energy", "method": {"name": "r²SCAN", "program": "dft", "known_error": "On magnetic metals in our tests, it missed measured formation enthalpies by 0.08 eV per atom and volumes by 2% on average. Its competing phases and elements may have used any of our builds. Put on one zero, their energies agreed within 0.13 meV per atom in nine of ten, but about one magnetic run in fifty ended in another state."}, "notes": ["A learned potential took the relaxation's first steps, and DFT finished it. No distortion of lower symmetry was looked for, except any that an order of spins or orbitals brings, so the crystal may be unstable against one.", "The hull is built from a list of measured and predicted phases of these elements, in the same method. Most of those were relaxed by a learned potential and then loosely by DFT, which in a few left the potential's cell as it was.", "In our tests the cohesive energies of 22 transition metals missed by 0.4 eV per atom on average, and a compound carries its elements' errors in proportion.", "The states at the Fermi level are averaged over about 0.1 eV.", "The formation energy is relative to ω-Zr (lower in r²SCAN than its usual form), ferromagnetic fcc Co (lower in r²SCAN than its usual form) and ferromagnetic fcc Ni.", "Our list of phases has no other structure of this formula, so none was compared.", "r²SCAN puts the magnetic metals Cr, Fe and Co too low in energy beside many of their compounds, so one that has been made can seem unstable, most of all where that element is among its competing phases. In our tests, the formation energies of CoSb, Co₂P, Zr₂Co, HfCo₂, FeGe, FeSi and Cr₃Si lay about 0.1 to 0.2 eV per atom above measured ones, but those of Pt's alloys with Cr or Fe (CrPt₃, FePt, FePt₃ and Fe₃Pt) lay about as far below.", "r²SCAN can give a metal moments that are too large, or that the real one lacks, and can choose the wrong order."], "values": {"formation_energy_eV_per_atom": -0.262, "energy_above_hull_meV_per_atom": 36, "cohesive_energy_eV_per_atom": 5.3, "band_gap_eV": 0.0, "states_at_fermi_level_per_eV_per_atom": 0.86, "unenhanced_sommerfeld_coefficient_mJ_per_K2_per_mol_of_atoms": 2.03, "density_g_per_cm3": 8.26, "volume_Å3_per_atom": 14.01, "magnetic_order": "ferromagnetic", "kind_of_order_is_decided_in_this_method": true, "net_moment_μB_per_formula_unit": 3.32, "dimensions_of_bonding": 3, "is_polar": false, "nearest_neighbours_Å": {"Co–Co": 2.41, "Co–Ni": 2.51, "Zr–Co": 2.84}, "neighbours": {"Zr": "9 Co (6 at 2.84 and 3 at 3.02 Å), 3 Ni at 2.85 Å and 4 Zr (1 at 3.00 and 3 at 3.02 Å)", "Co": "4 Co at 2.41 Å, 2 Ni at 2.51 Å and 6 Zr (4 at 2.84 and 2 at 3.02 Å) [icosahedron]", "Ni": "6 Co at 2.51 Å and 6 Zr at 2.85 Å [icosahedron]"}, "lowest_mixture_of_other_formulas": [{"formula": "ZrCo", "space_group": "Pm-3m", "share_of_atoms": 0.399, "formation_energy_eV_per_atom": -0.318, "structure_is_from": "the Materials Project"}, {"formula": "Zr6Co23", "space_group": "Fm-3m", "share_of_atoms": 0.379, "formation_energy_eV_per_atom": -0.195, "structure_is_from": "the Materials Project"}, {"formula": "ZrNi3", "space_group": "P6_3/mmc", "share_of_atoms": 0.222, "formation_energy_eV_per_atom": -0.441, "structure_is_from": "the Materials Project"}], "energy_above_that_mixture_meV_per_atom": 36}, "structure": {"cell": {"a": 4.823, "c": 12.519}, "sites": [["Zr", "6c", 0, 0, 0.3804], ["Co", "9d", 0.5, 0, 0.5], ["Ni", "3a", 0, 0, 0]], "relaxed_in": "r²SCAN", "before_relaxation": {"source": "a calculated one from the Alexandria database", "space_group": "R-3m", "cell": {"a": 4.908, "c": 11.969}, "sites": [["Zr", "6c", 0, 0, 0.3759], ["Co", "9d", 0.5, 0, 0.5], ["Ni", "3a", 0, 0, 0]]}}, "notes_on_the_results": {"notes": ["The relaxed crystal is itself among the listed phases, one built by analogy with a form of Zr₂FeCo₃."]}, "run_times": {"relaxation_and_ground_state": ["The learned potential PET-OMat, first guess at the structure, which DFT may not use (6 atoms): 8 s on 4 vCPUs (AMD EPYC).", "r²SCAN single point, 7 runs: from 7 s (6 atoms, 8×8×8 k-mesh, light settings) to 28 s (6 atoms, 1,200 k-points, spin-polarised) on 4 vCPUs (AMD EPYC), summing to 2.1 min.", "r²SCAN single point, 8 runs (spin-polarised): from 16 s (24 atoms, 128 k-points, light settings) to 40 s (24 atoms, 300 k-points) on 16 vCPUs (AMD EPYC), summing to 3.2 min.", "r²SCAN relaxation, 4 runs (spin-polarised): from 12 s (6 atoms, 8×8×8 k-mesh, 6 steps) to 1.9 min (12 atoms, 240 k-points, 8 steps) on 16 vCPUs (AMD EPYC), summing to 3.1 min.", "r²SCAN single point with band energies (6 atoms, 1,200 k-points, bands at 288 k-points, spin-polarised): 20 s on 16 vCPUs (AMD EPYC).", "Together these used 1.9 vCPU-hours."]}}